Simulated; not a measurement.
{"formula": "Pd4AuBi", "space_group": "C2/m", "property": "electric field gradients and quadrupole couplings", "method": {"name": "r²SCAN", "program": "our DFT code", "known_error": "These runs use's own PAW data, which differ from the ground state's."}, "notes": ["Spin–orbit coupling is left out, which can move the gradients at and beside Au and Bi. In our tests it moved some heavy elements' by next to nothing, and Bi's in Bi₂Se₃ by over half."], "caution": "Some of these results are doubtful; see the notes after them.", "structure": {"cell": {"a": 4.943, "b": 8.676, "c": 4.912, "beta": 105.54}, "sites": [["Pd", "4g", 0, 0.3306, 0], ["Pd", "4h", 0, 0.1648, 0.5], ["Au", "2a", 0, 0, 0], ["Bi", "2d", 0, 0.5, 0.5]], "relaxed_in": "r²SCAN", "starting_structure": "a calculated one from the Alexandria database"}, "values": {"sites": {"Pd1": {"Vzz_1e21_V_per_m2": 4.33, "asymmetry": 0.21, "isotope": "105Pd", "quadrupole_coupling_size_MHz": 69.0, "highest_NQR_line_MHz": 20.5}, "Pd2": {"Vzz_1e21_V_per_m2": -3.53, "asymmetry": 0.74, "isotope": "105Pd", "quadrupole_coupling_size_MHz": 56.3, "highest_NQR_line_MHz": 15.6}, "Au": {"Vzz_1e21_V_per_m2": 15.4, "asymmetry": 0.12, "isotope": "197Au", "quadrupole_coupling_size_MHz": 203, "highest_NQR_line_MHz": 102}, "Bi": {"Vzz_1e21_V_per_m2": 26.6, "asymmetry": 0.19, "Vzz_axis": "towards a neighbouring Au", "isotope": "209Bi", "quadrupole_coupling_size_MHz": 272, "highest_NQR_line_MHz": 45.1}}}, "ground_state": {"method": "r²SCAN", "program": "our DFT code", "energy_above_hull_meV_per_atom": 27, "magnetic_order": "none"}, "notes_on_the_results": {"notes": ["The gradients are for atoms at rest. Vzz is the tensor's principal value of largest size. A coupling is the size of eQVzz/h, for the isotope's tabulated quadrupole moment Q (Stone, IAEA, INDC(NDS)-0833, 2021, and for Bi arXiv:2503.19488). A site's number counts its element's sites in the structure's order.", "By Löwdin's projections in our DFT code, Bi's p orbital along the axis of Vzz holds 0.98 electrons, and the two across it 1.05 each on average. These counts move charge from anions to cations, so they compare only between sites with like neighbours, and to about 0.03 electron. In our tests an imbalance of under 0.2 electron followed the gradient poorly.", "The gradient at Pd1 and Pd2 is what is left of large parts that cancel. In our repeats of gradients over 0.3 × 10²¹ V/m² that passed our other checks, our DFT code's and VASP's sizes differed by over a quarter at 3 of 36 sites of Pd.", "The gradient at Au is less sure than the known error says. Those of linear gold(I) were 11 to 38% too small, and those of square-planar gold(III) up to 1.9 mm/s off, most of all where the measured one is near zero.", "At Pd1, Pd2 and Au, a coarser mesh of k-points may change the gradient by up to a quarter, or by 0.04 × 10²¹ V/m² where it is small."]}, "run_times": {"this_property": ["Our DFT code, r²SCAN single point with electric field gradients (6 atoms, 4,624 k-points): 89 s on 16 vCPUs (Intel Xeon).", "Our DFT code, r²SCAN single point with electric field gradients on a coarser k-mesh as a check (6 atoms, 13×13×13 k-mesh): 74 s on 4 vCPUs (Intel Xeon).", "Our DFT code, r²SCAN single point (6 atoms, 840 k-points): 38 s on 4 vCPUs (AMD EPYC).", "Together these used 31 vCPU-minutes."]}}